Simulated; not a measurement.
{"material": "amorphous SiO₂/largely crystalline HfO₂ with an oxide layer of 50% C and 50% Sr", "family": "dipole layers between amorphous silica and largely crystalline hafnia", "design": {"dopant": "C", "codopant": "Sr", "share": 50}, "added_cations_1e14_per_cm2": {"C": 3.63, "Sr": 3.63}, "method": "Learned potentials made this structure. NEP89 quenched the two films, and PET-MAD relaxed them, and then, with every mass set to 25 u, melted the middle of the stack at 5000 K, held it at 3200 K for 4.5 ps, cooled it to 1400 K in 9 ps and then to 100 K, and relaxed it. r²SCAN at 500 eV (PAW, Γ point, dipole correction) then relaxed it for up to 12 steps, towards 0.12 eV/Å. Atoms tagged 0 stayed where the potentials put them, and those tagged 2 moved as one body. The undoped stacks' and crystalline oxides' values were calculated beforehand in the DFT code, with the same PAW files. A threshold shift is the vacuum step of a blank, which is the same stack with a layer of HfO₂, less this stack's. In trials with C alone, no chain of bonds joined the silica to the hafnia in 12 of 16 cells. The shift of such a cell is that of two separate faces with the oxide between them, and not of a bonded gate stack. About half of the carbon was free CO₂.", "check_against_measurements": "This method missed its check: for six elements, differences between mean shifts were 0.32 V off, where 0.25 was allowed and predicting no change gives 0.44. That supports a large change's direction, and not its size. The other quantities are unchecked. No measured shift was compared for C. Measured with Sr alone, in other stacks: the most negative of five caps of unknown dose (Kirsch et al., Applied Physics Letters, 2008), whose shifts were 0.25 to 0.6 V in size (Sivasubramani et al., VLSI Symposium 2007).", "limits": "There is no silicon channel, gate metal or fixed charge, and the layer was put at the interface by hand. The potentials have no explicit long-range electrostatics. PET-MAD's energies favour large dipoles more than r²SCAN's do, so it probably exaggerates differences between layers. The slab's free faces can set its gap. The melt's height is fixed by an assumed volume for each oxide, which the added thickness mostly repeats.", "note": "This is one small glass. Its step scatters from glass to glass by 0.6 to 1.2 V, depending on the layer, so only the mean of many is a prediction. A state's shares are as the DFT code divides it among the atoms, and another division would give other shares.", "zero_of_the_shifts": "The blank only adds HfO₂ to HfO₂, which should shift nothing, yet its vacuum step lies 0.26 ± 0.05 V from that of the stack with no layer, for an unknown cause. So the zero of these shifts is unsure by about that much, and those from the blank were mostly more negative than the measured ones.", "threshold_shift_of_all_cells_V": {"mean": -0.908, "standard_error": 0.102, "cells": 125, "mean_from_the_stack_with_no_layer": -0.639}, "r2SCAN": {"vacuum_step_hafnia_less_silica_eV": -3.47, "slab_gap_eV": 2.218, "highest_filled_state_shares": {"O": 0.96, "Si": 0.04, "Hf": 0.0, "Sr": 0.0, "C": 0.0}, "lowest_empty_state_shares": {"O": 0.44, "Si": 0.0, "Hf": 0.56, "Sr": 0.0, "C": 0.0}, "threshold_shift_V": 2.722, "largest_force_left_eV_per_angstrom": 0.167, "dopants": {"C": {"effective_coordination_number": 2.63, "oxygen_bond_angstrom": 1.248, "share_of_its_oxygens_on_Si": 0.0, "share_of_its_oxygens_on_Hf": 0.55}, "Sr": {"effective_coordination_number": 5.3, "oxygen_bond_angstrom": 2.537, "share_of_its_oxygens_on_Si": 0.5, "share_of_its_oxygens_on_Hf": 0.36}}, "Si_O_Si_bridges": 45, "oxygens_on_one_Si": 6, "O_O_bonds": 0}, "structure_from_the_learned_potentials": {"cell_angstrom": [10.5, 10.5, 30.0], "elements": "O Si Si O Si Si O O O O O O O O Si Si O Si O O Si O Si O O O O O O O O O Si Si Si Si O Si O O O O O O O O O Si Si Si O O Si O Si Si Si O O Si O Si O O O O O O O O Si O O O O Hf O Hf Hf O O Hf O O Hf O O O O O O O O O Hf O O O O Hf Hf O Hf Hf Hf O O Hf O Hf O O Hf Hf Hf O Hf O Hf Hf O Hf O O O O O O O O O O O O Hf O O Hf O O Hf Hf O O Sr O Sr C O Sr O O C C O Sr O O O O O C O O", "tags": "00111101010010011110101010000111100000111001111110000100010111100000100121211221211121122222111212121221122221222221121211111112212111122221121211111111111111111111", "positions_angstrom": [[3.792, 8.636, 7.859], [7.759, 6.128, 6.126], [10.142, 1.108, 9.593], [6.29, 9.073, 12.266], [0.14, 8.71, 9.203], [2.994, 8.898, 14.066], [2.529, 9.743, 5.93], [4.078, 5.376, 10.048], [0.84, 8.974, 7.733], [9.704, 7.307, 9.251], [9.82, 1.981, 8.261], [0.315, 0.647, 6.241], [1.052, 8.518, 10.491], [5.934, 2.507, 5.835], [5.158, 8.145, 8.6], [6.3, 0.197, 12.035], [4.386, 3.963, 12.076], [2.981, 1.29, 9.459], [4.979, 0.77, 12.796], [5.305, 6.587, 8.218], [3.42, 0.772, 12.386], [7.894, 6.068, 7.737], [5.017, 5.246, 11.367], [7.062, 10.428, 5.79], [9.15, 1.517, 10.814], [6.581, 5.103, 5.677], [7.075, 1.338, 7.987], [5.059, 8.904, 5.552], [7.426, 7.683, 5.717], [4.989, 8.275, 10.198], [3.827, 8.804, 15.46], [6.692, 2.953, 9.855], [7.586, 4.029, 10.641], [0.003, 4.905, 6.264], [1.467, 10.311, 7.014], [2.9, 5.617, 6.059], [6.392, 8.9, 7.857], [5.436, 4.038, 6.143], [1.655, 8.013, 14.219], [5.04, 6.579, 12.26], [1.1, 1.174, 10.248], [0.161, 3.307, 6.111], [8.515, 2.015, 5.938], [6.569, 5.222, 10.953], [3.37, 0.324, 10.803], [9.69, 10.03, 9.37], [3.066, 2.838, 10.014], [8.726, 1.964, 12.32], [6.082, 1.546, 9.231], [7.073, 1.446, 6.369], [10.377, 5.223, 7.863], [4.625, 1.343, 8.567], [3.629, 8.592, 6.223], [8.839, 4.846, 9.932], [6.535, 8.962, 6.218], [9.963, 1.967, 6.641], [4.356, 5.309, 8.482], [1.778, 4.554, 11.715], [9.2, 5.596, 5.543], [2.871, 3.452, 11.538], [2.658, 2.177, 12.553], [5.046, 8.129, 11.816], [6.298, 0.484, 10.448], [1.372, 5.433, 5.591], [4.016, 4.548, 5.472], [2.956, 5.472, 7.684], [5.168, 4.098, 7.758], [2.117, 0.875, 8.088], [9.881, 1.801, 13.392], [3.246, 7.139, 5.651], [9.157, 5.873, 8.716], [7.555, 0.902, 12.746], [4.281, 7.491, 24.528], [9.383, 4.367, 18.859], [0.783, 10.305, 24.484], [5.174, 1.26, 20.83], [2.793, 7.839, 19.504], [0.783, 3.685, 22.994], [4.283, 8.937, 23.006], [0.474, 6.269, 20.023], [6.035, 5.1, 22.512], [2.461, 6.18, 20.473], [6.842, 5.624, 16.896], [4.706, 6.462, 20.557], [4.282, 3.684, 22.996], [7.72, 3.894, 20.862], [2.766, 9.907, 18.064], [6.035, 10.35, 22.522], [0.782, 5.051, 24.469], [7.78, 10.305, 24.483], [7.785, 5.052, 24.469], [2.533, 5.099, 22.513], [2.174, 6.878, 16.965], [7.73, 3.549, 16.949], [2.436, 9.855, 20.019], [7.78, 2.247, 24.524], [10.331, 0.015, 16.531], [7.78, 7.492, 24.527], [0.986, 3.033, 17.929], [6.032, 6.347, 24.099], [3.537, 8.278, 17.404], [4.281, 2.245, 24.527], [0.783, 8.939, 23.009], [8.043, 2.619, 18.975], [5.914, 4.881, 20.392], [2.533, 2.57, 22.711], [9.533, 7.824, 22.717], [7.782, 8.938, 23.008], [9.531, 10.351, 22.527], [0.739, 5.095, 17.949], [6.032, 7.824, 22.716], [2.532, 10.351, 22.524], [9.532, 6.346, 24.099], [9.531, 1.104, 24.108], [2.532, 6.347, 24.099], [0.738, 3.652, 20.94], [5.988, 8.096, 20.148], [0.782, 2.247, 24.523], [9.575, 10.191, 20.367], [6.032, 1.1, 24.105], [7.409, 6.448, 20.124], [9.21, 5.47, 20.459], [6.348, 1.53, 19.409], [3.374, 1.287, 20.046], [0.868, 0.745, 19.803], [9.374, 8.094, 14.939], [4.532, 9.496, 20.803], [9.532, 2.572, 22.713], [4.286, 10.303, 24.48], [0.744, 4.848, 15.944], [4.284, 5.051, 24.469], [4.619, 3.411, 20.91], [2.509, 4.78, 19.139], [6.774, 3.99, 14.406], [0.615, 6.818, 15.598], [9.533, 5.099, 22.511], [6.031, 2.572, 22.712], [7.781, 3.686, 22.994], [2.533, 7.825, 22.716], [0.73, 9.027, 20.929], [1.73, 2.571, 19.658], [2.532, 1.102, 24.106], [7.724, 9.088, 20.807], [0.782, 7.491, 24.528], [0.493, 6.363, 11.468], [7.127, 6.275, 14.247], [10.397, 2.503, 15.606], [9.526, 0.22, 17.435], [5.531, 8.208, 18.259], [7.947, 7.778, 16.905], [2.545, 10.432, 13.554], [3.754, 8.579, 12.66], [9.507, 7.57, 13.746], [6.951, 5.132, 14.326], [8.166, 3.475, 12.052], [0.394, 10.191, 12.216], [6.378, 4.172, 18.534], [9.185, 9.786, 18.325], [8.896, 1.483, 20.281], [10.017, 6.69, 17.287], [9.989, 6.346, 13.775], [7.003, 4.498, 17.369], [8.905, 1.372, 17.523], [9.348, 8.192, 12.686]]}, "structure_after_r2SCAN": {"cell_angstrom": [10.5, 10.5, 30.0], "elements": "O Si Si O Si Si O O O O O O O O Si Si O Si O O Si O Si O O O O O O O O O Si Si Si Si O Si O O O O O O O O O Si Si Si O O Si O Si Si Si O O Si O Si O O O O O O O O Si O O O O Hf O Hf Hf O O Hf O O Hf O O O O O O O O O Hf O O O O Hf Hf O Hf Hf Hf O O Hf O Hf O O Hf Hf Hf O Hf O Hf Hf O Hf O O O O O O O O O O O O Hf O O Hf O O Hf Hf O O Sr O Sr C O Sr O O C C O Sr O O O O O C O O", "tags": "00111101010010011110101010000111100000111001111110000100010111100000100121211221211121122222111212121221122221222221121211111112212111122221121211111111111111111111", "positions_angstrom": [[3.792, 8.636, 7.859], [7.759, 6.128, 6.126], [10.14, 1.126, 9.596], [6.319, 9.127, 12.288], [0.158, 8.696, 9.191], [3.023, 8.949, 13.851], [2.529, 9.743, 5.93], [4.082, 5.399, 10.058], [0.84, 8.974, 7.733], [9.694, 7.315, 9.231], [9.82, 1.981, 8.261], [0.315, 0.647, 6.241], [1.11, 8.454, 10.441], [5.934, 2.507, 5.835], [5.158, 8.145, 8.6], [6.341, 0.247, 12.04], [4.387, 4.024, 12.091], [3.012, 1.33, 9.419], [5.011, 0.838, 12.787], [5.305, 6.587, 8.218], [3.461, 0.819, 12.346], [7.894, 6.068, 7.737], [5.027, 5.301, 11.376], [7.062, 10.428, 5.79], [9.074, 1.564, 10.735], [6.581, 5.103, 5.677], [7.075, 1.338, 7.987], [5.059, 8.904, 5.552], [7.426, 7.683, 5.717], [5.073, 8.318, 10.176], [3.942, 8.746, 15.152], [6.664, 3.0, 9.861], [7.583, 4.046, 10.671], [0.003, 4.905, 6.264], [1.467, 10.311, 7.014], [2.9, 5.617, 6.059], [6.392, 8.9, 7.857], [5.436, 4.038, 6.143], [1.684, 8.068, 13.908], [5.014, 6.66, 12.255], [1.085, 1.222, 10.266], [0.161, 3.307, 6.111], [8.515, 2.015, 5.938], [6.587, 5.26, 11.004], [3.38, 0.393, 10.781], [9.734, 10.024, 9.435], [3.073, 2.876, 10.019], [8.768, 1.974, 12.276], [6.092, 1.577, 9.227], [7.073, 1.446, 6.369], [10.377, 5.223, 7.863], [4.625, 1.343, 8.567], [3.629, 8.592, 6.223], [8.839, 4.856, 9.946], [6.535, 8.962, 6.218], [9.963, 1.967, 6.641], [4.356, 5.309, 8.482], [1.761, 4.532, 11.82], [9.2, 5.596, 5.543], [2.896, 3.498, 11.535], [2.713, 2.236, 12.599], [5.097, 8.199, 11.766], [6.308, 0.53, 10.458], [1.372, 5.433, 5.591], [4.016, 4.548, 5.472], [2.956, 5.472, 7.684], [5.168, 4.098, 7.758], [2.117, 0.875, 8.088], [10.022, 1.768, 13.218], [3.246, 7.139, 5.651], [9.157, 5.873, 8.716], [7.607, 0.92, 12.762], [4.538, 7.585, 24.04], [9.648, 4.33, 18.377], [1.041, 10.399, 23.995], [5.457, 1.333, 20.348], [3.036, 7.9, 19.122], [1.04, 3.78, 22.505], [4.541, 9.031, 22.518], [0.732, 6.297, 19.558], [6.293, 5.194, 22.024], [2.697, 6.207, 20.028], [6.914, 5.751, 16.601], [4.967, 6.516, 20.107], [4.54, 3.779, 22.508], [7.968, 3.973, 20.396], [3.0, 9.936, 17.632], [6.292, 10.444, 22.034], [1.04, 5.145, 23.98], [8.038, 10.399, 23.995], [8.042, 5.146, 23.98], [2.791, 5.193, 22.024], [2.275, 6.885, 16.658], [7.868, 3.708, 16.378], [2.688, 9.933, 19.573], [8.038, 2.341, 24.036], [10.79, 0.225, 16.097], [8.038, 7.586, 24.039], [1.383, 3.062, 17.446], [6.289, 6.441, 23.61], [3.71, 8.243, 17.076], [4.538, 2.339, 24.038], [1.04, 9.033, 22.521], [8.305, 2.659, 18.359], [6.176, 4.942, 19.892], [2.791, 2.664, 22.223], [9.79, 7.918, 22.229], [8.04, 9.032, 22.519], [9.789, 10.445, 22.039], [1.026, 5.098, 17.466], [6.289, 7.918, 22.228], [2.79, 10.446, 22.036], [9.789, 6.44, 23.61], [9.788, 1.198, 23.62], [2.79, 6.441, 23.61], [1.022, 3.742, 20.457], [6.234, 8.15, 19.714], [1.04, 2.341, 24.035], [9.834, 10.296, 19.842], [6.29, 1.194, 23.617], [7.663, 6.503, 19.619], [9.463, 5.49, 19.928], [6.622, 1.546, 18.937], [3.667, 1.341, 19.554], [1.15, 0.849, 19.376], [9.531, 8.264, 14.637], [4.778, 9.554, 20.36], [9.789, 2.666, 22.225], [4.544, 10.397, 23.992], [1.015, 4.902, 15.481], [4.541, 5.145, 23.981], [4.871, 3.478, 20.436], [2.826, 4.835, 18.69], [6.384, 4.849, 14.013], [0.692, 6.86, 15.245], [9.791, 5.193, 22.023], [6.288, 2.666, 22.224], [8.039, 3.78, 22.506], [2.791, 7.919, 22.228], [0.969, 9.111, 20.454], [2.059, 2.644, 19.199], [2.79, 1.196, 23.618], [7.989, 9.169, 20.322], [1.04, 7.585, 24.039], [0.458, 6.291, 11.303], [6.951, 7.084, 14.284], [11.58, 2.474, 14.79], [9.89, 0.375, 16.91], [5.734, 8.271, 17.852], [8.088, 7.897, 16.574], [2.56, 10.518, 13.526], [3.741, 8.749, 12.422], [9.495, 7.628, 13.49], [6.668, 5.956, 14.155], [8.163, 3.48, 12.079], [0.398, 10.1, 12.112], [6.583, 4.126, 18.085], [9.546, 9.91, 17.793], [9.163, 1.58, 19.725], [10.136, 6.646, 16.921], [9.891, 6.372, 13.583], [7.143, 4.579, 16.912], [9.167, 1.462, 16.958], [9.27, 8.162, 12.397]]}, "run_times": ["melt and quench of 2 cells with the learned potential PET-MAD, 64 runs (164 atoms): 3,120 to 6,365 s each on 4 vCPUs (AMD EPYC, Intel Xeon).", "r²SCAN relaxation, 126 runs (164 atoms): 110 to 1,113 s each on 16 vCPUs (AMD EPYC, Intel Xeon).", "HSE06 single point, 4 runs (164 atoms): 417 to 576 s each on 16 vCPUs (AMD EPYC)."]}